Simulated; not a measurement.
{"material": "amorphous Ta₂O₅", "defect": "interstitial Au", "method": "These results are calculated by density functional theory, in the hybrid HSE06 unless a key names another functional. The film is modelled by 6 periodic cells, with no surface, which were chosen from 8 for a low energy and a wide gap. First the learned potential PET-MAD-S 1.6 quenched them from the melt at about 70 K/ps, with springs to keep hot anions from pairing. r²SCAN then aged each by keeping whichever of over 100 local disturbances lowered it, and r²SCAN+rVV10 relaxed it to zero stress. Plain r²SCAN then relaxed its atoms once more. Each site is a random hollow of a cell. The film only relaxes about the defect, and isn't melted or annealed with it, so an impurity that was there during growth may be bonded otherwise. The search can move the defect by a bond or more, and to another place at each charge. Our plane-wave PAW DFT code relaxed each charge at fixed volume and spin, first in r²SCAN (500 eV) from distorted starts and from the neighbouring charges' structures, and then in HSE06 (450 eV) from the best of those, at Γ. Spin–orbit coupling and zero-point motion are left out. Charged cells have Kumagai and Oba's correction, and vertical levels that of Gake et al., both in our own code, with the film's dielectric constants from perturbation theory in r²SCAN, at Γ in one to three of its cells.", "known_error": "In our tests, mostly on vacancies, H and main-group guests in oxides and nitrides, a site's thermodynamic level in HSE06 moved by 0.05 eV in VASP at the same structures (root mean square), by 0.2 in a cell four times as large, and by 0.2 with 60% more starts, which moved a mean of six sites by 0.1. Most hardly moved, and a few by 1 eV or more. Those starts moved HSE06's vertical levels by 0.4 eV, and formation energies in both HSE06 and r²SCAN by 0.2, apart from two sites in Si₃N₄. Where we compared them, HSE06's gaps of such cells lay from about 1.5 eV under measured ones (SiO₂ and AlN) to about 1 over (Nb₂O₅), so whether a level near an edge is in a real film's gap isn't settled.", "check_against_measurements": "In HSE06, eleven vertical levels in amorphous oxides were 0.9 eV from measured absorption, photoemission and detrapping energies (root mean square), which misses our bar of 0.6, though an absorption also has the attraction that these leave out. The error in a change was 1.2 eV, against 2.1 for predicting none. HSE06's thermodynamic levels in two silicate glasses failed against redox potentials in melts: under 80% of pairs were in order, and changes were worse than predicting none. A melt compensates each charge and these cells don't, and the errors follow the defect's charge, by about 1 eV for each unit.", "definitions": "A level is the Fermi level at which two relaxed charges are equal in energy, whatever barrier lies between them. A vertical level keeps the atoms of its first charge, and has no attraction between electron and hole. Each method's edges are its own highest filled and lowest empty levels of the same cell with nothing added. They can be tail states, and they and the film's own traps can lie on the miscoordinated atoms that a fast quench leaves. U is the level at which a charge gains an electron less that at which it loses one. It is given only at sites where every carrier is on or beside the defect, and the spin on the Au changes in both steps with no bond between anions made or broken, so its mean needn't be the difference of the mean levels. A carrier counts as spread if under about half of it lies in a sphere of 15 atoms' volume. So small a cell can't hold a shallow, hydrogen-like state. A state with no unpaired electron is spin-restricted. Each method has its own state of each charge, which is the lowest that it found, except that one with a spread carrier has to be 0.7 eV lower to count, and one with a carrier trapped elsewhere 0.5 eV. Charges that weren't tried can be lower, as the film itself can trap further carriers. A bond is any contact within 0.45 Å of the covalent radii's sum that no third atom bridges at over 80°. Formation energies have the Fermi level at the method's own valence edge, and exchange atoms with fcc Au. They leave out what the glass itself gained, where undoing the defect shows a gain. If the Au held all the change, its formal valence would be the charge.", "charges_tried": ["+3", "+2", "+1", "0", "−1"], "sites": 6, "levels": [{"charges": "+3/+2", "above_valence_edge_in_hse06_ev": {"mean": 1.88, "standard_deviation": 0.19, "sites": 6}, "below_conduction_edge_in_hse06_ev": {"mean": 3.0, "standard_deviation": 0.24, "sites": 6}, "above_valence_edge_by_site_in_hse06_ev": [1.88, 1.59, 2.07, 1.72, 2.02, 2.0], "above_valence_edge_in_r2scan_ev": {"mean": 1.15, "standard_deviation": 0.16, "sites": 6}}, {"charges": "+2/+1", "above_valence_edge_in_hse06_ev": {"mean": 1.39, "standard_deviation": 0.37, "sites": 6}, "below_conduction_edge_in_hse06_ev": {"mean": 3.5, "standard_deviation": 0.43, "sites": 6}, "above_valence_edge_by_site_in_hse06_ev": [1.36, 1.5, 1.73, 0.95, 1.82, 0.97], "above_valence_edge_in_r2scan_ev": {"mean": 0.72, "standard_deviation": 0.33, "sites": 6}}, {"charges": "+1/0", "above_valence_edge_in_hse06_ev": {"mean": 4.1, "standard_deviation": 0.32, "sites": 6}, "below_conduction_edge_in_hse06_ev": {"mean": 0.78, "standard_deviation": 0.34, "sites": 6}, "above_valence_edge_by_site_in_hse06_ev": [3.89, 4.67, 4.18, 4.12, 3.75, 4.02], "above_valence_edge_in_r2scan_ev": {"mean": 3.27, "standard_deviation": 0.26, "sites": 6}}, {"charges": "0/−1", "above_valence_edge_in_hse06_ev": {"mean": 3.16, "standard_deviation": 0.32, "sites": 6}, "below_conduction_edge_in_hse06_ev": {"mean": 1.72, "standard_deviation": 0.3, "sites": 6}, "above_valence_edge_by_site_in_hse06_ev": [3.47, 2.87, 2.85, 3.25, 3.58, 2.95], "above_valence_edge_in_r2scan_ev": {"mean": 2.23, "standard_deviation": 0.32, "sites": 6}}, {"charges": "+3/+1", "above_valence_edge_in_hse06_ev": {"mean": 1.63, "standard_deviation": 0.23, "sites": 6}, "below_conduction_edge_in_hse06_ev": {"mean": 3.25, "standard_deviation": 0.3, "sites": 6}, "above_valence_edge_by_site_in_hse06_ev": [1.62, 1.55, 1.9, 1.33, 1.92, 1.49], "above_valence_edge_in_r2scan_ev": {"mean": 0.94, "standard_deviation": 0.23, "sites": 6}}, {"charges": "+1/−1", "above_valence_edge_in_hse06_ev": {"mean": 3.63, "standard_deviation": 0.11, "sites": 6}, "below_conduction_edge_in_hse06_ev": {"mean": 1.25, "standard_deviation": 0.12, "sites": 6}, "above_valence_edge_by_site_in_hse06_ev": [3.68, 3.77, 3.52, 3.68, 3.67, 3.49], "above_valence_edge_in_r2scan_ev": {"mean": 2.75, "standard_deviation": 0.13, "sites": 6}}], "vertical_levels": [{"from_charge": "+3", "to_charge": "+2", "above_valence_edge_in_hse06_ev": {"mean": 3.45, "standard_deviation": 0.28, "sites": 6}, "below_conduction_edge_in_hse06_ev": {"mean": 1.43, "standard_deviation": 0.32, "sites": 6}, "above_valence_edge_by_site_in_hse06_ev": [3.49, 3.03, 3.59, 3.27, 3.46, 3.87]}, {"from_charge": "+2", "to_charge": "+3", "above_valence_edge_in_hse06_ev": {"mean": 0.09, "standard_deviation": 0.34, "sites": 6}, "below_conduction_edge_in_hse06_ev": {"mean": 4.79, "standard_deviation": 0.38, "sites": 6}, "above_valence_edge_by_site_in_hse06_ev": [-0.22, 0.2, 0.51, -0.02, 0.43, -0.34], "notes_on_hse06": ["At 3 of the 6 sites it lies within the valence band."]}, {"from_charge": "+2", "to_charge": "+1", "above_valence_edge_in_hse06_ev": {"mean": 3.03, "standard_deviation": 0.33, "sites": 6}, "below_conduction_edge_in_hse06_ev": {"mean": 1.86, "standard_deviation": 0.37, "sites": 6}, "above_valence_edge_by_site_in_hse06_ev": [2.64, 3.22, 3.38, 2.94, 3.33, 2.65]}, {"from_charge": "+1", "to_charge": "+2", "above_valence_edge_in_hse06_ev": {"mean": 0.17, "standard_deviation": 0.27, "sites": 6}, "below_conduction_edge_in_hse06_ev": {"mean": 4.72, "standard_deviation": 0.33, "sites": 6}, "above_valence_edge_by_site_in_hse06_ev": [0.19, 0.08, 0.42, -0.1, 0.54, -0.13], "notes_on_hse06": ["At 2 of the 6 sites it lies within the valence band."]}, {"from_charge": "0", "to_charge": "+1", "above_valence_edge_in_hse06_ev": {"mean": 2.21, "standard_deviation": 0.41, "sites": 6}, "below_conduction_edge_in_hse06_ev": {"mean": 2.68, "standard_deviation": 0.4, "sites": 6}, "above_valence_edge_by_site_in_hse06_ev": [2.32, 2.88, 1.96, 2.38, 1.99, 1.73]}, {"from_charge": "0", "to_charge": "−1", "above_valence_edge_in_hse06_ev": {"mean": 4.45, "standard_deviation": 0.33, "sites": 6}, "below_conduction_edge_in_hse06_ev": {"mean": 0.43, "standard_deviation": 0.29, "sites": 6}, "above_valence_edge_by_site_in_hse06_ev": [4.57, 4.81, 3.93, 4.76, 4.43, 4.24]}, {"from_charge": "−1", "to_charge": "0", "above_valence_edge_in_hse06_ev": {"mean": 1.9, "standard_deviation": 0.5, "sites": 6}, "below_conduction_edge_in_hse06_ev": {"mean": 2.98, "standard_deviation": 0.51, "sites": 6}, "above_valence_edge_by_site_in_hse06_ev": [2.3, 1.71, 1.81, 1.71, 2.64, 1.24]}], "u_by_charge_in_hse06_ev": {"+2": {"mean": -0.49, "standard_deviation": 0.36, "sites": 6}, "+1": {"mean": 2.72, "standard_deviation": 0.5, "sites": 6}, "0": {"mean": -0.94, "standard_deviation": 0.59, "sites": 6}}, "states_in_hse06": [{"charge": "+3", "sites_by_where_its_carriers_lie": {"on or beside the defect": 6}, "sites_where_it_is_the_lowest_of_the_charges_tried_somewhere_in_the_gap": 6, "sites_by_unpaired_electrons": {"0": 6}, "bonds_of_the_added_Au": {"O": {"mean_number": 4.0, "mean_length_angstrom": 2.0}}, "formation_energy_in_r2scan_ev": {"mean": -2.35, "standard_deviation": 0.23, "sites": 6}}, {"charge": "+2", "sites_by_where_its_carriers_lie": {"on or beside the defect": 6}, "sites_where_it_is_the_lowest_of_the_charges_tried_somewhere_in_the_gap": 0, "sites_by_unpaired_electrons": {"1": 6}, "sites_by_element_with_most_spin": {"Au": 6}, "spin_on_the_added_Au_where_the_state_has_unpaired_electrons": {"mean": 0.53, "standard_deviation": 0.06, "sites": 6}, "bonds_of_the_added_Au": {"O": {"mean_number": 3.5, "mean_length_angstrom": 2.15}}, "formation_energy_in_r2scan_ev": {"mean": -1.2, "standard_deviation": 0.18, "sites": 6}}, {"charge": "+1", "sites_by_where_its_carriers_lie": {"on or beside the defect": 6}, "sites_where_it_is_the_lowest_of_the_charges_tried_somewhere_in_the_gap": 6, "sites_by_unpaired_electrons": {"0": 6}, "bonds_of_the_added_Au": {"O": {"mean_number": 2.0, "mean_length_angstrom": 2.08}, "Ta": {"mean_number": 0.2, "mean_length_angstrom": 3.03}}, "formation_energy_in_r2scan_ev": {"mean": -0.48, "standard_deviation": 0.28, "sites": 6}}, {"charge": "0", "sites_by_where_its_carriers_lie": {"on or beside the defect": 6}, "sites_where_it_is_the_lowest_of_the_charges_tried_somewhere_in_the_gap": 0, "sites_by_unpaired_electrons": {"1": 6}, "sites_by_element_with_most_spin": {"Au": 6}, "spin_on_the_added_Au_where_the_state_has_unpaired_electrons": {"mean": 0.52, "standard_deviation": 0.08, "sites": 6}, "bonds_of_the_added_Au": {"Ta": {"mean_number": 1.2, "mean_length_angstrom": 2.87}, "O": {"mean_number": 0.3, "mean_length_angstrom": 2.28}}, "formation_energy_in_r2scan_ev": {"mean": 2.79, "standard_deviation": 0.27, "sites": 6}}, {"charge": "−1", "sites_by_where_its_carriers_lie": {"on or beside the defect": 6}, "sites_where_it_is_the_lowest_of_the_charges_tried_somewhere_in_the_gap": 6, "sites_by_unpaired_electrons": {"0": 6}, "bonds_of_the_added_Au": {"Ta": {"mean_number": 1.7, "mean_length_angstrom": 2.72}, "O": {"mean_number": 0.2, "mean_length_angstrom": 2.46}}, "formation_energy_in_r2scan_ev": {"mean": 5.02, "standard_deviation": 0.36, "sites": 6}}], "film": {"cells": 6, "atoms_in_a_cell": {"O": 75, "Ta": 30}, "atoms_of_all_its_cells_by_number_of_bonds_in_r2scan": {"O": {"2": 305, "3": 144, "4": 1}, "Ta": {"4": 2, "5": 50, "6": 109, "7": 18, "8": 1}}, "density_in_r2scan_rvv10_g_per_cm3": 7.66, "static_dielectric_constant_in_r2scan": 22.49, "electronic_dielectric_constant_in_r2scan": 4.44, "gap_in_hse06_ev": 4.88, "gap_in_r2scan_ev": 3.78, "cells_found_to_trap_one_hole_stably_with_nothing_added_in_hse06": "6 of 6", "level_of_that_hole_above_valence_edge_in_hse06_ev": {"mean": 1.01, "standard_deviation": 0.08, "sites": 6}, "cells_found_to_trap_one_electron_stably_with_nothing_added_in_hse06": "6 of 6", "level_of_that_electron_above_valence_edge_in_hse06_ev": {"mean": 4.6, "standard_deviation": 0.14, "sites": 6}}, "run_times": ["a batch of r²SCAN relaxations in our DFT code, 175 runs (105 to 106 atoms): 13 to 743 s each on 16 vCPUs (AMD EPYC, Intel Xeon).", "a batch of HSE06 relaxations in our DFT code, 43 runs (105 to 106 atoms): 36 to 488 s each on 16 vCPUs (AMD EPYC).", "a batch of HSE06 single points in our DFT code, 6 runs (106 atoms): 365 to 482 s each on 16 vCPUs (AMD EPYC)."]}